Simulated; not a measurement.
{"formula": "MgZn3Se4", "space_group": "P-43m", "property": "a dopant's or impurity's charge states, levels and formation energy", "of": {"defect": "interstitial Si"}, "series": ["Guests between the atoms in MgZn3Se4 (P-43m)", "Si between the atoms in different crystals"], "results": {"r²SCAN": {"method": {"name": "r²SCAN supercell at one k-point, searched from several starting structures in PBEsol, corrected for its size, and set against HSE06's band edges, with the energies of the states that are stable or nearly so from a larger supercell of 96 atoms", "program": "VASP 6.6.1 for the supercells and the alignment of the band edges, and our DFT code for the host's permittivities, gap in HSE06 and competing phases, with our own scripts for the search, the relaxations and the size correction", "known_error": "As it's run here, against 10 measured levels of interstitials (all in Si or Ge), this method was 0.08 eV off on average, or 7% of the gap (18% at worst), where guessing mid-gap is 27% off. Any that it didn't find in the gap (2) count as at its edge. That passed our mark. The tests of the method as it's run here weren't blind: the calculation, and our rules for which values count, were refined after results on those cases had been seen, though nothing was fitted to them. Formation energies were checked only for 8 interstitial 3d metals in Si, and were 0.43 eV (16%) from measured ones on average, and mostly too low.", "formation_energies": "They are VASP's, all lowered by 0.04 eV, which is our DFT code's difference from it on single points at a charge of +2, each with its own elements. That is because VASP's PAW files here are lighter."}, "values": {"host_band_gap_in_HSE06_eV": 2.64, "stable_charges": [4, 2, 1, 0, -1], "transition_levels": [{"charges": "+4/+2", "above_valence_band_eV": 0.74, "below_conduction_band_eV": 1.9}, {"charges": "+2/+1", "above_valence_band_eV": 1.37, "below_conduction_band_eV": 1.27}, {"charges": "+1/0", "above_valence_band_eV": 1.62, "below_conduction_band_eV": 1.02}, {"charges": "0/-1", "above_valence_band_eV": 2.61, "below_conduction_band_eV": 0.03}], "formation_energy_with_fermi_level_at_valence_band_top_eV": {"+4": -0.62, "+3": 0.84, "+2": 0.86, "+1": 2.23, "0": 3.85, "-1": 6.46, "-2": 9.34}, "formation_energy_with_fermi_level_in_mid_gap_eV": 3.5, "growth_for_these_energies": {"favours_the_defect": "most", "chemical_potentials_from_elements_at_0_K_eV": {"Si": 0.0}, "in_equilibrium_with": ["elemental Si"]}, "unpaired_electrons": {"+4": 0, "+2": 0, "+1": 1, "0": 0, "-1": 1}, "capture_of_a_carrier": {"charge_before": 1, "captures": "hole", "zero_phonon_line_eV": 1.37, "relaxation_energy_eV": 0.95, "mean_phonon_energy_meV": 16, "huang_rhys_factor": 58.0, "classical_barrier_to_nonradiative_capture_eV": 0.05, "emission_peak_if_radiative_eV": null, "emission_width_at_300_K_eV": null}}, "bader_charges": {"method": "Bader's partition of r²SCAN's density in our DFT code, on VASP's structures and spins, in units of e. They are usually much smaller than formal charges.", "by_the_cell's_charge": {"+4": {"guest": 2.12, "nearest_neighbours": [{"element": "Se", "count": 4, "mean_charge": -1.01, "in_the_perfect_crystal": -1.04}]}, "+2": {"guest": 0.72, "nearest_neighbours": [{"element": "Mg", "count": 1, "mean_charge": 1.66, "in_the_perfect_crystal": 1.64}, {"element": "Zn", "count": 3, "mean_charge": 0.82, "in_the_perfect_crystal": 0.84}, {"element": "Se", "count": 3, "mean_charge": -1.0, "in_the_perfect_crystal": -1.04}]}, "+1": {"guest": 0.65, "nearest_neighbours": [{"element": "Zn", "count": 1, "mean_charge": 0.63, "in_the_perfect_crystal": 0.84}, {"element": "Se", "count": 2, "mean_charge": -1.12, "in_the_perfect_crystal": -1.04}]}, "0": {"guest": 0.38, "nearest_neighbours": [{"element": "Mg", "count": 1, "mean_charge": 1.65, "in_the_perfect_crystal": 1.64}, {"element": "Zn", "count": 1, "mean_charge": 0.45, "in_the_perfect_crystal": 0.84}, {"element": "Se", "count": 2, "mean_charge": -1.13, "in_the_perfect_crystal": -1.04}]}, "−1": {"guest": 0.09, "nearest_neighbours": [{"element": "Zn", "count": 2, "mean_charge": 0.59, "in_the_perfect_crystal": 0.84}, {"element": "Se", "count": 1, "mean_charge": -1.25, "in_the_perfect_crystal": -1.04}]}}}, "second_code": {"method": "Our DFT code repeated the stable states in r²SCAN as single points on VASP's structures and spins, with its own PAW files and its own energies of the elements. It then searched each for a lower electronic state, with the spin free and the atoms held. The structures, the band edges, any change in a larger supercell and any hydrogen-like estimate are taken from the first calculation, so those aren't checked.", "levels_above_valence_band": {"(+4/+2)": {"VASP_eV": 0.74, "dft_eV": 0.74, "difference_as_percent_of_the_gap": 0.1}, "(+2/+1)": {"VASP_eV": 1.37, "dft_eV": 1.38, "difference_as_percent_of_the_gap": 0.6}, "(+1/0)": {"VASP_eV": 1.62, "dft_eV": 1.62, "difference_as_percent_of_the_gap": 0.2}, "(0/−1)": {"VASP_eV": 2.61, "dft_eV": 2.63, "difference_as_percent_of_the_gap": 0.6}}, "formation_energy_from_the_elements_in_mid_gap": {"VASP_eV": 3.55, "dft_eV": 3.5, "difference_as_percent": -1.2}, "search_by_charge": {"+4": "It found no state more than 0.05 eV lower.", "+2": "It found no state more than 0.05 eV lower.", "+1": "It found no state more than 0.05 eV lower.", "0": "It found no state more than 0.05 eV lower.", "−1": "It found no state more than 0.05 eV lower."}}, "g0w0": {"method": "Our DFT code ran G₀W₀ from r²SCAN, without spin–orbit coupling, on the host's own cell, with a k-mesh of 3×3×3, and on the defect's closed shells, with the supercell's 48 sites and one k-point. A closed shell's quasiparticle gives the level with the atoms held, and our own code corrects that for the cell's size, taking its charge as a point. VASP's energy of the relaxation that follows is added where an electron leaves, and subtracted where one arrives. A level that takes several electrons at once is the mean of its steps. These levels weren't converged in the cell's size or checked against measurements, and a d or f level can depend strongly on the functional from which G₀W₀ starts.", "host's_gap_eV": 3.07, "levels": {"(+4/+2)": {"r²SCAN's_level_as_percent_of_HSE06's_gap": 28, "G₀W₀'s_level_above_its_valence_band_eV": 0.88, "as_percent_of_its_gap": 29, "steps": [{"from_charge": 4, "to_charge": 3, "G₀W₀'s_level_with_the_atoms_held_eV": 2.19, "r²SCAN's_relaxation_energy_eV": 0.62, "doubt": "Relaxed from its copy nearest the initial structure, the final state lies 0.06 eV higher in this supercell, so the relaxation energy is unsure by at least that difference.", "change_in_a_larger_supercell_eV": 0.18}, {"from_charge": 2, "to_charge": 3, "G₀W₀'s_level_with_the_atoms_held_eV": -0.71, "r²SCAN's_relaxation_energy_eV": 0.92, "doubt": "Relaxed from its copy nearest the initial structure, the final state lies 0.06 eV higher in this supercell, so the relaxation energy is unsure by at least that difference. The guest has a host atom's site at a charge of +3 but not at +2, so this relaxation energy includes that rearrangement.", "change_in_a_larger_supercell_eV": -0.18}]}, "(+2/+1)": {"r²SCAN's_level_as_percent_of_HSE06's_gap": 52, "G₀W₀'s_level_above_its_valence_band_eV": 1.72, "as_percent_of_its_gap": 56, "steps": [{"from_charge": 2, "to_charge": 1, "G₀W₀'s_level_with_the_atoms_held_eV": 2.91, "r²SCAN's_relaxation_energy_eV": 1.25, "doubt": "Relaxed from its copy nearest the initial structure, the final state lies 0.06 eV higher in this supercell, so the relaxation energy is unsure by at least that difference.", "change_in_a_larger_supercell_eV": 0.06}]}, "(+1/0)": {"r²SCAN's_level_as_percent_of_HSE06's_gap": 61, "G₀W₀'s_level_above_its_valence_band_eV": 1.84, "as_percent_of_its_gap": 60, "steps": [{"from_charge": 0, "to_charge": 1, "G₀W₀'s_level_with_the_atoms_held_eV": 1.31, "r²SCAN's_relaxation_energy_eV": 0.46, "change_in_a_larger_supercell_eV": 0.07}]}, "(0/−1)": {"r²SCAN's_level_as_percent_of_HSE06's_gap": 99, "G₀W₀'s_level_above_its_valence_band_eV": 3.02, "as_percent_of_its_gap": 99, "steps": [{"from_charge": 0, "to_charge": -1, "G₀W₀'s_level_with_the_atoms_held_eV": 4.24, "r²SCAN's_relaxation_energy_eV": 1.19, "doubt": "Relaxed from its copy nearest the initial structure, the final state lies 0.18 eV higher in this supercell, so the relaxation energy is unsure by at least that difference.", "change_in_a_larger_supercell_eV": -0.02}]}}}}, "HSE06": {"method": {"name": "HSE06 supercell at one k-point, with the atoms relaxed from where r²SCAN left them after a search in PBEsol, and corrected for its size, with r²SCAN's changes of energy in a larger supercell of 96 atoms", "program": "Our DFT code, after the semilocal runs in VASP 6.6.1, with our own scripts for the search, the relaxations and the size correction", "known_error": "As it's run here, against 9 measured levels of interstitials (all in Si or Ge), this method was 0.13 eV off on average, or 12% of the gap (28% at worst), where guessing mid-gap is 26% off. Any that it didn't find in the gap (2) count as at its edge. That missed our pass mark, since it lacked over a fifth of the levels. It gave no value for 1 more. The tests of the method as it's run here weren't blind: the calculation, and our rules for which values count, were refined after results on those cases had been seen, though nothing was fitted to them."}, "values": {"host_band_gap_eV": 2.64, "stable_charges": [4, 2, 1, 0], "transition_levels": [{"charges": "+4/+2", "above_valence_band_eV": 0.75, "below_conduction_band_eV": 1.89}, {"charges": "+2/+1", "above_valence_band_eV": 1.55, "below_conduction_band_eV": 1.09}, {"charges": "+1/0", "above_valence_band_eV": 1.61, "below_conduction_band_eV": 1.02}], "capture_of_a_carrier": {"charge_before": 1, "captures": "hole", "zero_phonon_line_eV": 1.55, "relaxation_energy_eV": 1.18, "mean_phonon_energy_meV": 17, "huang_rhys_factor": 68.5, "classical_barrier_to_nonradiative_capture_eV": 0.03, "emission_peak_if_radiative_eV": null, "emission_width_at_300_K_eV": null}}}, "DD-RSH-CAM": {"method": {"name": "DD-RSH-CAM supercell at one k-point, with the atoms relaxed from where r²SCAN left them after a search in PBEsol, and corrected for its size, with r²SCAN's changes of energy in a larger supercell of 96 atoms", "program": "Our DFT code, after the semilocal runs in VASP 6.6.1, with our own scripts for the search, the relaxations and the size correction", "known_error": "As it's run here, against 9 measured levels of interstitials (all in Si or Ge), this method was 0.23 eV off on average, or 20% of the gap (54% at worst), and mostly too high, where guessing mid-gap is 26% off. Any that it didn't find in the gap (2) count as at its edge. That missed our pass mark, since it lacked over a fifth of the levels. It gave no value for 1 more. The tests of the method as it's run here weren't blind: the calculation, and our rules for which values count, were refined after results on those cases had been seen, though nothing was fitted to them."}, "values": {"host_band_gap_eV": 3.37, "stable_charges": [4, 2, 1, 0, -1, -2], "transition_levels": [{"charges": "+4/+2", "above_valence_band_eV": 1.11, "below_conduction_band_eV": 2.26}, {"charges": "+2/+1", "above_valence_band_eV": 2.01, "below_conduction_band_eV": 1.37}, {"charges": "+1/0", "above_valence_band_eV": 2.03, "below_conduction_band_eV": 1.34}, {"charges": "0/-1", "above_valence_band_eV": 3.19, "below_conduction_band_eV": 0.18}, {"charges": "-1/-2", "above_valence_band_eV": 3.35, "below_conduction_band_eV": 0.02}], "capture_of_a_carrier": {"charge_before": 1, "captures": "hole", "zero_phonon_line_eV": 2.01, "relaxation_energy_eV": 1.3, "mean_phonon_energy_meV": 17, "huang_rhys_factor": 76.3, "classical_barrier_to_nonradiative_capture_eV": 0.1, "emission_peak_if_radiative_eV": 0.71, "emission_width_at_300_K_eV": 0.62}}}}, "agreement": "The functionals r²SCAN, HSE06 and DD-RSH-CAM agree that this defect can turn positive (a donor level), but not on whether it can also turn negative (an acceptor level): in r²SCAN it is stable at a charge of +4, +2, +1, 0 and −1; in HSE06 at +4, +2, +1 and 0; in DD-RSH-CAM at +4, +2, +1, 0, −1 and −2. A level counts here however deep it is, and needn't dope the crystal. Of the levels that can be compared, (+2/+1) differs most: r²SCAN, HSE06 and DD-RSH-CAM put it 52%, 59% and 60% of the way up their gaps, and differ by 8% of the gap. These results aren't independent: the hybrids start from r²SCAN's structures and spins, or from each other's, and try no other charge, and r²SCAN takes HSE06's band edges.", "formation_energy_from_the_elements_in_mid_gap": {"about": "The guest comes from its element at 0 K, and any atom that it replaces returns to its own, so no compound limits their chemical potentials. The Fermi level is in the middle of HSE06's gap, and each method has its own lowest charge there. The elements have r²SCAN's structures and magnetic orders in each method, but for weak moments and moves worth under 0.05 eV, and any change that r²SCAN found in a larger supercell is added in each. Unless it's noted otherwise, the r²SCAN and rev-vdW-DF2 values are VASP's, shifted by our DFT code's difference from it on single points in r²SCAN. The HSE06 value comes from the same code and supercells as its levels, with no dispersion forces. The rev-vdW-DF2 value comes from single points in VASP on r²SCAN's structures and spins, at each charge within 0.5 eV of the lowest in r²SCAN. HSE06's and rev-vdW-DF2's formation energies haven't been checked against measurements.", "r²SCAN": {"program": "VASP, shifted towards our DFT code", "charge": 2, "energy_eV": 3.5}, "HSE06": {"program": "our DFT code", "charge": 2, "energy_eV": 3.42, "by_charge_with_fermi_level_at_valence_band_top_eV": {"+4": -0.72, "+2": 0.79, "+1": 2.34, "0": 3.95}}, "rev-vdW-DF2": {"program": "VASP, shifted towards our DFT code", "charge": 2, "energy_eV": 3.05}, "agreement": {"on_the_sign": "they agree", "spread_eV": 0.45, "spread_as_percent_of_the_mean_size": 14}}, "explaining_quantities": {"about": "These are for the first supercell, and the charges that came out stable, except those whose energy is only an estimate. Each functional relaxes from the last one's structure, and stops once it's predicted to gain under 8 meV more (16 in r²SCAN, after its first step), so distances may be a few hundredths of an Å off its own minimum, or still the last one's. One k-point can split bonds that should be equal, by as much as 6% for a soft centre in a narrow gap, and so a splitting of that size doesn't show a real distortion. A guest's move off its site may be false too. Orbitals are Kohn–Sham ones at the supercell's one k-point, which misses the band edges, and count from that functional's own valence-band top with no correction for the cell's charge, so they aren't transition levels. The nearest atoms needn't all be bonded.", "host_band_edges_on_r²SCAN's_structure_with_the_mean_potentials_aligned": {"r²SCAN": {"valence_band_top_eV": 0.0, "conduction_band_bottom_eV": 2.12}, "HSE06": {"valence_band_top_eV": -0.35, "conduction_band_bottom_eV": 2.29}}, "host_static_permittivity_in_r²SCAN_principal_values": [8.8, 8.8, 8.8], "r²SCAN": {"moments_and_shares": "within VASP's atomic spheres", "by_charge": {"+4": {"nearest_atoms_Å": {"Se": [2.3, 2.32, 2.34, 2.35]}, "largest_move_of_a_host_atom_Å": 2.95, "the_cell's_moment_μB": 0, "highest_filled_orbital": {"eV": -0.54, "percent_on_the_guest": 0}, "lowest_empty_orbital": {"eV": 2.47, "percent_on_the_guest": 27}}, "+2": {"nearest_atoms_Å": {"Se": [2.5, 2.51, 2.54], "Zn": [2.73, 2.73, 2.74], "Mg": [2.84]}, "largest_move_of_a_host_atom_Å": 0.39, "the_cell's_moment_μB": 0, "highest_filled_orbital": {"eV": -0.1, "percent_on_the_guest": 24}, "lowest_empty_orbital": {"eV": 2.61, "percent_on_the_guest": 26}}, "+1": {"nearest_atoms_Å": {"Se": [2.37, 2.37], "Zn": [2.4], "Mg": [2.96]}, "largest_move_of_a_host_atom_Å": 1.11, "the_cell's_moment_μB": 1, "moment_on_the_guest_μB": 0.18, "highest_filled_orbital": {"eV": 0.75, "percent_on_the_guest": 24}, "lowest_empty_orbital": {"eV": 1.63, "percent_on_the_guest": 26}}, "0": {"nearest_atoms_Å": {"Zn": [2.26], "Se": [2.42, 2.42], "Mg": [2.8]}, "largest_move_of_a_host_atom_Å": 1.04, "the_cell's_moment_μB": 0, "highest_filled_orbital": {"eV": 1.21, "percent_on_the_guest": 26}, "lowest_empty_orbital": {"eV": 3.25, "percent_on_the_guest": 5}}, "-1": {"nearest_atoms_Å": {"Se": [2.27], "Zn": [2.29, 2.31], "Mg": [2.77]}, "largest_move_of_a_host_atom_Å": 1.45, "the_cell's_moment_μB": 1, "moment_on_the_guest_μB": 0.21, "highest_filled_orbital": {"eV": 1.53, "percent_on_the_guest": 34}, "lowest_empty_orbital": {"eV": 2.72, "percent_on_the_guest": 32}}}}, "HSE06": {"moments_and_shares": "Hirshfeld's and Voronoi's, in our DFT code", "by_charge": {"+4": {"nearest_atoms_Å": {"Se": [2.29, 2.31, 2.32, 2.34]}, "largest_move_of_a_host_atom_Å": 2.94, "the_cell's_moment_μB": 0, "highest_filled_orbital": {"eV": -0.58, "percent_on_the_guest": 0}, "lowest_empty_orbital": {"eV": 3.13, "percent_on_the_guest": 20}}, "+2": {"nearest_atoms_Å": {"Se": [2.46, 2.48, 2.49], "Zn": [2.76, 2.76, 2.77], "Mg": [2.84]}, "largest_move_of_a_host_atom_Å": 0.42, "the_cell's_moment_μB": 0, "highest_filled_orbital": {"eV": 0.01, "percent_on_the_guest": 25}, "lowest_empty_orbital": {"eV": 3.18, "percent_on_the_guest": 22}}, "+1": {"nearest_atoms_Å": {"Se": [2.36, 2.36], "Zn": [2.42], "Mg": [2.95]}, "largest_move_of_a_host_atom_Å": 1.14, "the_cell's_moment_μB": 1, "moment_on_the_guest_μB": 0.36, "highest_filled_orbital": {"eV": 0.84, "percent_on_the_guest": 31}, "lowest_empty_orbital": {"eV": 2.16, "percent_on_the_guest": 33}}, "0": {"nearest_atoms_Å": {"Zn": [2.29], "Se": [2.4, 2.41], "Mg": [2.76]}, "largest_move_of_a_host_atom_Å": 1.06, "the_cell's_moment_μB": 0, "highest_filled_orbital": {"eV": 1.3, "percent_on_the_guest": 31}, "lowest_empty_orbital": {"eV": 3.8, "percent_on_the_guest": 9}}}}, "DD-RSH-CAM": {"moments_and_shares": "Hirshfeld's and Voronoi's, in our DFT code", "by_charge": {"+4": {"nearest_atoms_Å": {"Se": [2.28, 2.29, 2.32, 2.33]}, "largest_move_of_a_host_atom_Å": 2.95, "the_cell's_moment_μB": 0, "highest_filled_orbital": {"eV": -0.59, "percent_on_the_guest": 0}, "lowest_empty_orbital": {"eV": 3.71, "percent_on_the_guest": 21}}, "+2": {"nearest_atoms_Å": {"Se": [2.46, 2.47, 2.49], "Zn": [2.77, 2.77, 2.78], "Mg": [2.83]}, "largest_move_of_a_host_atom_Å": 0.43, "the_cell's_moment_μB": 0, "highest_filled_orbital": {"eV": 0.12, "percent_on_the_guest": 26}, "lowest_empty_orbital": {"eV": 3.81, "percent_on_the_guest": 24}}, "+1": {"nearest_atoms_Å": {"Se": [2.34, 2.35], "Zn": [2.44], "Mg": [2.95]}, "largest_move_of_a_host_atom_Å": 1.15, "the_cell's_moment_μB": 1, "moment_on_the_guest_μB": 0.37, "highest_filled_orbital": {"eV": 0.99, "percent_on_the_guest": 32}, "lowest_empty_orbital": {"eV": 2.81, "percent_on_the_guest": 33}}, "0": {"nearest_atoms_Å": {"Zn": [2.3], "Se": [2.4, 2.4], "Mg": [2.77]}, "largest_move_of_a_host_atom_Å": 1.09, "the_cell's_moment_μB": 0, "highest_filled_orbital": {"eV": 1.5, "percent_on_the_guest": 33}, "lowest_empty_orbital": {"eV": 4.42, "percent_on_the_guest": 8}}, "-1": {"nearest_atoms_Å": {"Se": [2.27], "Zn": [2.34, 2.35], "Mg": [2.77]}, "largest_move_of_a_host_atom_Å": 1.45, "the_cell's_moment_μB": 1, "moment_on_the_guest_μB": 0.49, "highest_filled_orbital": {"eV": 1.85, "percent_on_the_guest": 42}, "lowest_empty_orbital": {"eV": 3.85, "percent_on_the_guest": 39}}, "-2": {"nearest_atoms_Å": {"Zn": [2.31, 2.38, 2.5], "Se": [2.31], "Mg": [2.75]}, "largest_move_of_a_host_atom_Å": 1.42, "the_cell's_moment_μB": 0, "highest_filled_orbital": {"eV": 1.62, "percent_on_the_guest": 30}, "lowest_empty_orbital": {"eV": 4.7, "percent_on_the_guest": 4}}}}}, "structure": {"host": {"relaxed_in": "r²SCAN", "relaxed_by": "our DFT code", "cell": {"a": 5.738}, "sites": [["Mg", "1a", 0, 0, 0], ["Zn", "3c", 0, 0.5, 0.5], ["Se", "4e", 0.2562, 0.2562, 0.2562]], "starting_structure": "an ordered model of a disordered alloy, made by putting other elements into a structure from the Materials Project or the Crystallography Open Database and relaxing it with the learned potential PET-OMat"}, "defect_in_r²SCAN": {"supercell_vectors_Å": [[-5.738, -5.738, 5.738], [-5.738, 5.738, 5.738], [-5.738, 0.0, -11.475]], "the_16_nearest_atoms_from_the_guest_by_charge_Å": {"+4": [["Se", 1.28, 1.33, 1.37], ["Se", 1.29, -1.39, -1.34], ["Se", -1.38, 1.33, -1.34], ["Se", -1.41, -1.34, 1.32], ["Mg", -3.09, 0.02, -0.04], ["Zn", -0.28, -2.78, -2.77], ["Zn", 2.78, 2.83, -0.07], ["Zn", 2.79, 0.06, -2.86], ["Zn", 2.78, -2.9, 0.15], ["Zn", 2.78, -0.15, 2.9], ["Zn", -0.16, 2.82, 2.9], ["Zn", 0.06, 2.97, -3.04], ["Zn", 0.08, -3.04, 3.02], ["Zn", -3.0, -3.06, -0.16], ["Zn", -3.03, 0.11, 3.05], ["Zn", -3.08, 3.06, 0.15]], "+2": [["Se", 0.16, -0.19, 2.48], ["Se", 0.15, 2.5, -0.19], ["Se", -2.52, -0.2, -0.2], ["Zn", 2.05, 1.28, 1.26], ["Zn", -1.31, -2.05, 1.25], ["Zn", -1.3, 1.25, -2.06], ["Mg", 1.61, -1.64, -1.66], ["Se", 3.23, -0.24, -0.22], ["Se", 0.2, -3.26, -0.23], ["Se", 0.17, -0.25, -3.28], ["Zn", -1.28, 1.23, 4.05], ["Zn", -1.27, 4.06, 1.24], ["Zn", -4.11, 1.23, 1.22], ["Se", -2.66, 2.61, 2.61], ["Mg", 1.74, -1.72, 3.96], ["Mg", 1.67, 4.02, -1.7]], "+1": [["Se", 0.7, 0.67, 2.16], ["Se", -2.17, 0.67, -0.7], ["Zn", -0.62, -2.24, 0.62], ["Mg", 1.96, -1.02, -1.97], ["Zn", -0.67, 1.91, -2.31], ["Zn", 2.32, 1.94, 0.68], ["Se", 0.73, 3.23, -0.73], ["Se", 0.92, -3.15, -0.92], ["Se", 3.65, 0.33, -0.61], ["Se", 0.59, 0.32, -3.66], ["Se", -2.2, -2.84, 2.2], ["Mg", -3.48, -1.1, -2.13], ["Zn", -0.83, 1.94, 3.66], ["Mg", 2.15, -1.1, 3.48], ["Zn", -3.67, 1.96, 0.82], ["Se", -2.19, 3.32, 2.2]], "0": [["Zn", -0.72, -2.02, 0.72], ["Se", 0.83, 0.91, 2.08], ["Se", -2.08, 0.92, -0.83], ["Mg", 1.89, -0.82, -1.89], ["Zn", -0.56, 2.08, -2.39], ["Zn", 2.39, 2.11, 0.58], ["Se", 0.93, -3.03, -0.91], ["Se", 0.79, 3.42, -0.78], ["Se", 3.73, 0.46, -0.63], ["Se", 0.62, 0.43, -3.75], ["Mg", -3.35, -0.92, -2.17], ["Mg", 2.18, -0.92, 3.36], ["Zn", -0.76, 2.1, 3.56], ["Zn", -3.58, 2.11, 0.75], ["Se", -2.23, -2.9, 2.25], ["Se", -2.19, 3.5, 2.19]], "-1": [["Se", 1.2, -1.92, 0.01], ["Zn", -1.18, 0.69, 1.84], ["Zn", 1.62, 0.95, -1.35], ["Mg", -1.04, -2.27, -1.2], ["Se", -2.65, 2.17, 0.35], ["Se", 0.31, 2.3, -2.92], ["Se", -2.55, -0.77, -2.65], ["Se", 3.14, 2.07, 0.35], ["Mg", -1.1, 3.49, -1.17], ["Se", 0.24, 2.14, 3.26], ["Zn", 2.03, -2.69, 2.05], ["Zn", -3.88, 0.71, -1.16], ["Se", 3.09, -0.63, -2.66], ["Se", -2.6, -0.78, 3.15], ["Zn", 1.7, 3.45, 1.78], ["Zn", -1.13, 0.68, -4.05]]}}}, "notes": {"on all the methods": ["Charges from +4 to −2 were calculated, in a supercell of 48 atoms whose images lie 9.9 Å apart. There, at one mean-value k-point, away from Γ, VASP relaxed 229 defect structures with PBEsol, and then, with r²SCAN, the best at each charge that the defect held. A relaxation stops, often at its first step in the second functional, once it is predicted to gain under 4 meV more in the first or 8 meV in the second (16 after its first step), and that gain is counted. One that runs out of steps may have up to 50 meV left. The size correction (after Kumagai and Oba) uses a static permittivity of 8.8. Of the structures in PBEsol, 144 began from random places, at charges of +4, +2, +1, 0, −1 and −2. An earlier best structure at each such charge was also relaxed further in PBEsol, towards a tolerance of 0.2 meV. Where PBEsol left other forms near the best there, the lowest few were relaxed in r²SCAN too. Last, 13 in PBEsol began from the best structure of a nearby charge. That stage, with its finds carried to nearby charges, lowered the first supercell's own state by 0.18 eV at −2. Since the first supercell's size can decide between close structures, six more of them, at charges of +4, +1, 0 and −1, were relaxed in r²SCAN in a larger one too. So was one that came of relaxing a winner's structure at a nearby charge in the first supercell, at a charge of +2. For the charge +4 such a structure lies 0.31 eV (12% of HSE06's gap) below the earlier choice there, and 0.05 eV above it in the first supercell. It takes that one's place in both cells. A structure that was replaced didn't go on to the hybrids, in which it could be the lower.", "Only its likeliest places and some random ones were calculated, so a lower one may have been missed.", "A guest that takes a host atom's site, and leaves that atom between the others, can count as this defect too, but the search often misses such forms. The values aren't compared with those of the two as separate defects, which may cost less.", "At a charge of +4 it has in effect taken one Mg's site in the first supercell, so the atom without a site is the host's.", "Only the nearest neighbours are listed, so longer bonds may be left out.", "Every value leaves out spin–orbit coupling, which in r²SCAN narrows the host's gap by 0.12 eV (6%).", "The host was relaxed with its symmetry kept. On a coarser k-mesh that both codes took, VASP's gap with the supercell's PAW files differs from our DFT code's in HSE06 by −0.017 eV (−0.7%), and in DD-RSH-CAM by −0.040 eV (−1.2%).", "DD-RSH-CAM's share of exact exchange comes from the electronic permittivity in r²SCAN, and wasn't made self-consistent. Fitted to the screening in the random-phase approximation on r²SCAN's bands, its inverse range is 1.21 Å⁻¹.", "The search can still miss a lower structure. In 91 settled defects of a random sample, twelve further random starting structures at each charge that they held lowered the least energy at some Fermi level by over 0.1 eV in 11, in r²SCAN's first supercell. The median of those falls was 0.4 eV (17% of the gap), and the largest 1.9 eV. Counting unstable charges too, 27 of 424 states fell by over 0.1 eV. This record's search had one more round than was tested there, and how often that still misses a structure wasn't measured.", "At a charge of −2, the search's last stage replaced its earlier state, for a gain of under 0.5 eV. That earlier state could still be the lower in a larger supercell or a hybrid.", "To scale any error here, 0.1 eV is 3.8% of this crystal's gap in HSE06. The tests and other runs of ours that the methods' notes cite mostly used earlier builds of the programs."], "on r²SCAN": ["Aligned by the mean electrostatic potential, HSE06's valence-band top lies 0.35 eV below r²SCAN's, and its conduction-band bottom 0.17 eV above r²SCAN's, whose gap is 2.12 eV with the supercell's settings. Unless it is said below, a deep level stays put while those edges move, so its depth changes by that edge's shift.", "With r²SCAN, VASP also relaxed the states that are stable or nearly so in a larger supercell, of 96 atoms whose images lie 14.1 Å apart, and corrected them likewise. That changed their energies by −0.04 eV at +4, +0.14 eV at +3, −0.04 eV at +2, +0.03 eV at +1, +0.09 eV at 0, +0.07 eV at −1 and +0.05 eV at −2. The results include those changes, while the structures and the relaxation that follows a capture are the first cell's. Any other charge takes the change of the nearest one that was repeated, or of that one's earlier structure where the larger cell chose another. Counting from the valence-band top, and with the structures that the larger cell chose, the first cell alone gave (+4/+2) at 0.74 eV; (+2/+1) at 1.30 eV; (+1/0) at 1.55 eV; (0/−1) at 2.64 eV.", "The level (+4/+2) takes more than one electron at once (negative U), and there the charge +3 lies 0.72 eV higher.", "At a charge of +2, it has 3 Se at 2.50 to 2.54 Å, 3 Zn at 2.73 Å and 1 Mg at 2.84 Å. At a charge of +1, with one unpaired electron and 54% of the atoms' spin on one Si and one Zn, it has 2 Se at 2.37 Å and 1 Zn at 2.40 Å, and one Zn atom has moved 1.1 Å away from it. At a charge of +4, it has 4 Se at 2.30 to 2.35 Å, and one Mg atom has moved 2.9 Å away from it. At a charge of 0, it has 1 Zn at 2.26 Å, 2 Se at 2.42 Å and 1 Mg at 2.80 Å, and one Zn atom has moved 1.0 Å away from it. At a charge of −1, with one unpaired electron and 48% of the atoms' spin on one Si, it has 1 Se at 2.27 Å and 2 Zn at 2.29 to 2.31 Å, and one Se atom has moved 1.5 Å away from it.", "At a charge of −2 it or the atoms near it can rearrange, but the best such structure that was found misses being stable by 0.24 eV where it comes nearest: it has 3 Zn at 2.28 to 2.46 Å, 1 Se at 2.31 Å and 1 Mg at 2.78 Å, and one Zn atom has moved 1.5 Å towards it.", "At a charge of +1 the defect can capture a hole from the valence-band top, which frees 1.37 eV. The atoms then move, by 12.1 amu^½ Å in mass-weighted distance, and give 0.95 eV to phonons, so the emission peaks at 0.41 eV. Of that relaxation, 0.10 eV is the correction for the cell's size, mostly for the ions' polarisation beyond it. The motion and its forces are only those within the cell. By the forces that set off that motion, the phonons' mean energy is 16 meV, and so the Huang–Rhys factor is 58. That makes the band 0.29 eV wide at half its height in the cold, and 0.53 eV at 300 K. The two states' parabolas cross 0.05 eV up, which is the classical barrier to capture without light. Any error in HSE06's gap passes into these energies. Stiff modes rule the phonons' mean energy, so the Huang–Rhys factor is a lower bound. By these energies so much of what the capture frees goes to phonons that it would hardly give light, so its peak and width are only for information. In our tests of an earlier version of this method in GaN, emission peaks were 0.15 to 0.9 eV too low, or 4 to 26% of its gap.", "With the Fermi level less than 0.15 eV above the valence-band top its energy is below zero, so it would form until it had pushed the Fermi level back.", "The size correction reaches 3.4 eV in the first supercell, so the energy at a charge of +4 and +3 is less sure. The level (0/−1) lies inside r²SCAN's own conduction band, and would leave the gap if it moved with that edge to HSE06's. The level (0/−1) lies so near the conduction-band bottom that the charge −1 may not be stable. HSE06 often makes so wide a gap too narrow, by a few tenths of an eV or, in the widest, by over 2 eV, so levels may lie further from one edge or both than is given, and one just inside the true gap may be missed. The edges' error also passes into the formation energies of charged states, and of those with a shallow or localised carrier.", "The chemical potentials rest on energies at 0 K in r²SCAN, by our DFT code, of the elements, the host and any competing phases, each relaxed within its symmetry and searched for lower magnetic states in small cells. Those phases were picked from lists of known and predicted crystals by earlier calculations and learned potentials' estimates, so one may have been missed. Unmeasured cells that seem to be only the host with a little of the guest weren't counted."], "on HSE06": ["Our DFT code then relaxed the perfect cell and seven of the defect's structures in HSE06, on the same lattice. The perfect cell's atoms hardly moved. The valence-band top and the gap of 2.64 eV are HSE06's by our DFT code for the crystal's own cell, whose atoms were relaxed likewise, but on a k-mesh and with its symmetry kept. That hardly changed the gap.", "At each structure's end our DFT code searched for a lower electronic state, with the net spin free. The atoms were held in that search, so it can miss a state that is lower only once they have moved. For the states that count it found none more than 0.03 eV lower.", "With r²SCAN, VASP also relaxed the states that are stable or nearly so in a larger supercell, of 96 atoms whose images lie 14.1 Å apart, and corrected them likewise. That changed their energies by −0.04 eV at +4, +0.14 eV at +3, −0.04 eV at +2, +0.03 eV at +1, +0.09 eV at 0, +0.07 eV at −1 and +0.05 eV at −2. HSE06 wasn't run in that cell, and its energies at those charges are given the same changes. Any other charge takes the change of the nearest one that was repeated, or of that one's earlier structure where the larger cell chose another.", "As the Fermi level rises through the gap, the defect's charge goes from +4 to +2, then +1, then 0. (+4/+2) lies 0.75 eV above the valence-band top and 1.89 eV below the conduction-band bottom. It takes more than one electron at once (negative U), and there the charge +3 lies 0.75 eV higher. (+2/+1) lies 1.55 eV above the valence-band top and 1.09 eV below the conduction-band bottom. (+1/0) lies 1.61 eV above the valence-band top and 1.02 eV below the conduction-band bottom. No negative state was found to be stable in the gap (though the crossing (0/−1) lies only 0.13 eV inside the conduction band).", "Counting from the valence-band top, the study from r²SCAN's energies, in the same gap, has (+4/+2) at 0.74 eV; (+2/+1) at 1.37 eV; (+1/0) at 1.62 eV; (0/−1) at 2.61 eV.", "At a charge of +2, it has 3 Se at 2.46 to 2.49 Å, 3 Zn at 2.76 Å and 1 Mg at 2.84 Å. At a charge of +1, with one unpaired electron and 54% of the atoms' spin on one Si and one Zn, it has 2 Se at 2.36 Å and 1 Zn at 2.42 Å, and one Zn atom has moved 1.1 Å away from it. At a charge of +4, it has 4 Se at 2.29 to 2.34 Å, and one Mg atom has moved 2.9 Å away from it. At a charge of 0, it has 1 Zn at 2.29 Å, 2 Se at 2.41 Å and 1 Mg at 2.77 Å, and one Zn atom has moved 1.1 Å away from it.", "At a charge of −2 it can rearrange, but the best such structure that was found misses being stable by 0.40 eV where it comes nearest: it has 3 Zn at 2.29 to 2.47 Å, 1 Se at 2.32 Å and 1 Mg at 2.77 Å, and one Zn atom has moved 1.5 Å towards it.", "The defect's own relaxation in HSE06 gained 0.01 eV at +4, 0.01 eV at +3, 0.03 eV at +2, 0.01 eV at +1, 0.01 eV at 0, 0.01 eV at −1 and 0.02 eV at −2.", "At a charge of +1 the defect can capture a hole from the valence-band top, which frees 1.55 eV. The atoms then move, by 12.5 amu^½ Å in mass-weighted distance, and give 1.18 eV to phonons, so the emission peaks at 0.37 eV. Of that relaxation, 0.12 eV is the correction for the cell's size, mostly for the ions' polarisation beyond it. The motion and its forces are only those within the cell. By the forces that set off that motion, the phonons' mean energy is 17 meV, and so the Huang–Rhys factor is 69. That makes the band 0.34 eV wide at half its height in the cold, and 0.59 eV at 300 K. The two states' parabolas cross 0.03 eV up, which is the classical barrier to capture without light. Any error in HSE06's gap passes into these energies. Stiff modes rule the phonons' mean energy, so the Huang–Rhys factor is a lower bound. By these energies so much of what the capture frees goes to phonons that it would hardly give light, so its peak and width are only for information. This hybrid's light, as it's calculated here, wasn't checked against measurement.", "The charge +1 is stable by only 0.03 eV, which is within this method's error, so it may not be stable at all. HSE06 often makes so wide a gap too narrow, by a few tenths of an eV or, in the widest, by over 2 eV, so levels may lie further from one edge or both than is given, and one just inside the true gap may be missed."], "on DD-RSH-CAM": ["Our DFT code then relaxed the perfect cell and seven of the defect's structures in DD-RSH-CAM, on the same lattice. The perfect cell's atoms moved by up to 0.02 Å, which gained 0.03 eV, and the defect's structures were given the same moves beforehand. The valence-band top and the gap of 3.37 eV are DD-RSH-CAM's by our DFT code for the crystal's own cell, whose atoms were relaxed likewise, but on a k-mesh and with its symmetry kept. That widened the gap by 0.01 eV. DD-RSH-CAM's share of exact exchange falls from 100% at short range to 17% at long range, which is the inverse of the crystal's electronic permittivity, and is half way between at 0.4 Å.", "At each structure's end our DFT code searched for a lower electronic state, with the net spin free. The atoms were held in that search, so it can miss a state that is lower only once they have moved. For the states that count it found none more than 0.03 eV lower.", "With r²SCAN, VASP also relaxed the states that are stable or nearly so in a larger supercell, of 96 atoms whose images lie 14.1 Å apart, and corrected them likewise. That changed their energies by −0.04 eV at +4, +0.14 eV at +3, −0.04 eV at +2, +0.03 eV at +1, +0.09 eV at 0, +0.07 eV at −1 and +0.05 eV at −2. DD-RSH-CAM wasn't run in that cell, and its energies at those charges are given the same changes. Any other charge takes the change of the nearest one that was repeated, or of that one's earlier structure where the larger cell chose another.", "As the Fermi level rises through the gap, the defect's charge goes from +4 to +2, then +1, then 0, then −1, then −2. (+4/+2) lies 1.11 eV above the valence-band top and 2.26 eV below the conduction-band bottom. It takes more than one electron at once (negative U), and there the charge +3 lies 0.75 eV higher. (+2/+1) lies 2.01 eV above the valence-band top and 1.37 eV below the conduction-band bottom. (+1/0) lies 2.03 eV above the valence-band top and 1.34 eV below the conduction-band bottom. (0/−1) lies 3.19 eV above the valence-band top and 0.18 eV below the conduction-band bottom. (−1/−2) lies 3.35 eV above the valence-band top and 0.02 eV below the conduction-band bottom.", "Counting from the valence-band top, the study from r²SCAN's energies, in HSE06's gap of 2.6 eV, has (+4/+2) at 0.74 eV; (+2/+1) at 1.37 eV; (+1/0) at 1.62 eV; (0/−1) at 2.61 eV. That puts (+4/+2) 1.90 eV, (+2/+1) 1.27 eV, (+1/0) 1.02 eV and (0/−1) 0.03 eV below HSE06's conduction-band bottom.", "At a charge of +2, it has 3 Se at 2.46 to 2.49 Å, 3 Zn at 2.78 Å and 1 Mg at 2.83 Å. At a charge of +1, with one unpaired electron and 54% of the atoms' spin on one Si and one Zn, it has 2 Se at 2.34 Å and 1 Zn at 2.44 Å, and one Zn atom has moved 1.1 Å away from it. At a charge of +4, it has 4 Se at 2.28 to 2.33 Å, and one Mg atom has moved 2.9 Å away from it. At a charge of 0, it has 1 Zn at 2.30 Å, 2 Se at 2.40 Å and 1 Mg at 2.77 Å, and one Zn atom has moved 1.1 Å away from it. At a charge of −1, with one unpaired electron and 49% of the atoms' spin on one Si, it has 1 Se at 2.27 Å, 2 Zn at 2.34 Å and 1 Mg at 2.77 Å, and one Se atom has moved 1.5 Å away from it.", "The defect's own relaxation in DD-RSH-CAM gained 0.01 eV at +4, 0.03 eV at +3, 0.05 eV at +2, 0.03 eV at +1, 0.03 eV at 0, 0.03 eV at −1 and 0.04 eV at −2.", "At a charge of +1 the defect can capture a hole from the valence-band top, which frees 2.01 eV. The atoms then move, by 12.6 amu^½ Å in mass-weighted distance, and give 1.30 eV to phonons, so the emission peaks at 0.71 eV. Of that relaxation, 0.11 eV is the correction for the cell's size, mostly for the ions' polarisation beyond it. The motion and its forces are only those within the cell. By the forces that set off that motion, the phonons' mean energy is 17 meV, and so the Huang–Rhys factor is 76. That makes the band 0.35 eV wide at half its height in the cold, and 0.62 eV at 300 K. The two states' parabolas cross 0.10 eV up, which is the classical barrier to capture without light. Any error in DD-RSH-CAM's gap passes into these energies. Stiff modes rule the phonons' mean energy, so the Huang–Rhys factor is a lower bound. This hybrid's light, as it's calculated here, wasn't checked against measurement.", "That near the conduction-band bottom, and at so high a charge, (−1/−2) may not lie in the gap at all, given the error of the correction for the cell's size.", "The charges +1 and −1 are stable by 0.08 eV at most, which is within this method's error, so they may not all be stable."]}, "run_times": ["HSE06 single point, with a search for lower states, in our DFT code, 2 runs (48 to 49 atoms): 80 to 113 s each on 8 vCPUs (AMD EPYC, Intel Xeon).", "HSE06 relaxation, with a search for lower states, in our DFT code, 8 runs (48 to 49 atoms): 54 to 896 s each on 8 vCPUs (AMD EPYC, Intel Xeon).", "HSE06 band edges of the host in our DFT code (8 atoms): 8 s on 16 vCPUs (AMD EPYC).", "HSE06 relaxation of the host's own cell in our DFT code (8 atoms): 14 s on 8 vCPUs (AMD EPYC).", "HSE06 band edges of the host in our DFT code (8 atoms): 13 s on 8 vCPUs (AMD EPYC).", "DD-RSH-CAM single point, with a search for lower states, in our DFT code, 2 runs (48 to 49 atoms): 84 to 151 s each on 8 vCPUs (AMD EPYC).", "DD-RSH-CAM relaxation, with a search for lower states, in our DFT code, 8 runs (48 to 49 atoms): 108 to 1,512 s each on 8 vCPUs (AMD EPYC, Intel Xeon).", "DD-RSH-CAM band edges of the host in our DFT code (8 atoms): 13 s on 16 vCPUs (AMD EPYC).", "DD-RSH-CAM relaxation of the host's own cell in our DFT code (8 atoms): 32 s on 8 vCPUs (Intel Xeon).", "DD-RSH-CAM band edges of the host in our DFT code (8 atoms): 18 s on 8 vCPUs (Intel Xeon).", "HSE06 single point of a reference in our DFT code (2 atoms): 7 s on 8 vCPUs (AMD EPYC).", "r²SCAN single point, with a search for lower states, in our DFT code, 6 runs (48 to 49 atoms): 40 to 177 s each on 8 vCPUs (AMD EPYC, Intel Xeon).", "r²SCAN single point of a reference in our DFT code (2 atoms): 3 s on 8 vCPUs (AMD EPYC).", "G₀W₀ of the host in our DFT code (8 atoms): 21 s on 16 vCPUs (Intel Xeon).", "G₀W₀ of a doped supercell in our DFT code, 3 runs (49 atoms): 120 to 248 s each on 16 vCPUs (AMD EPYC, Intel Xeon)."]}